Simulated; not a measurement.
{"what": "The least recoil energy that knocks S off a surface, as in sputtering and in the ion step of plasma atomic layer etching", "surface": "bare Cu(110), then modified (added S: 4 in the cell, or 5.6 per nm²)", "kick": "It's given to the S atom, along the outward normal.", "series": "Other records change the material, its ending, the modifier, its coverage, the kicked atoms or the angle.", "method": "Born–Oppenheimer molecular dynamics in plane-wave PAW DFT, with r²SCAN in VASP, a cutoff of 400 eV and no dipole correction. It has a shifted 2×2 mesh, Gaussian smearing of 0.2 eV, whose free energy it follows, and the PAW files Cu and S.", "search": "The kicked atoms are given one common velocity, and the rest start still, at 0 K. Velocity Verlet moves them on VASP's forces, with no thermostat and a time step that keeps each move under about 0.1 Å. As bonds stretch, the electrons are solved again from spin-polarised starts, and a lower state is taken. A trial near the threshold then goes back to about where that state became the lower. The energy that it still gains is added to the outward motion of the kicked atoms and their ligands. A trial ends once the leading atom has turned back, or has come clear, with whatever it carries, by 2.5 Å more than the covalent radii's sum and at least 4 Å, or by 0.8 Å less once it's over the whole slab and pulled by under 0.2 eV/Å. One that does neither in 1.6 ps or 700 steps, or that nears the slab's next image, counts as not leaving. One that is clear counts as leaving if it has energy to spare. That is its kinetic energy along the normal, less the binding that remains and the numerical drift of the total energy, of which a hot molecule, or one with atoms that weren't kicked, is charged only its rise's share. The binding comes from the slab and the fragment calculated apart, each neutral and as it stands. Kicks are tried until one that takes it off and one that doesn't lie within 6%. That assumes that a stronger kick never does less, which can fail where the atom runs into others or can take them with it. Where that seemed likely, a weaker kick was tried too.", "limits": "This is one site and one direction, and counts only the first flight. What leaves is taken to be neutral, and the electrons stay in their lowest state that was found. Their total spin is free to change, which a real flight may be too quick for, and would then cost more. There are no vibrations, which would spread the threshold, and no spin–orbit coupling, which would lower it for a heavy open-shell atom. It isn't the ion energy at which sputtering begins, since an ion passes on only part of its energy, and that has to be turned outwards.", "check_against_measurements": "Three thresholds in r²SCAN were checked against electron-beam damage. A threshold's largest part is the energy to free an atom, which was checked by 24 elements' cohesive energies, without zero-point or spin–orbit terms. In r²SCAN those are a mean of 0.36 eV (6%) off, and the differences between elements 0.51 eV (25%), of which 94% have the right sign. The three thresholds meet the marks that were set beforehand, but those differences miss theirs, of 20%, so a comparison between elemental solids is rough. Its bonds to other elements weren't checked.", "slab": "Cu₆₄S₄, over 72 Å². The slab was cut from the bulk crystal, with 8 atomic layers. The lowest 3 are held at the bulk's places. The modified layer is the lowest, in r²SCAN+rVV10 in our DFT code, of those that learned potentials proposed after 7,201 trial structures. A plasma leaves a layer that is less ordered, and often thicker. Its lattice is r²SCAN+rVV10's, from our DFT code. Its free atoms were relaxed in r²SCAN in VASP, to a largest force of 0.04 eV/Å.", "threshold_in_r²SCAN": {"eV": 5.2, "between_eV": [5.072, 5.351], "found": "where the spare energy vanishes, by interpolation", "the_S_leaves_just_above_it_as": "S", "ratio_to_the_frozen_removal_energy": 1.04}, "the_kicked_atoms": {"about": "In r²SCAN, before the kick. Bonds are judged by distance, up to 1.25 times the covalent radii's sum, but none is counted between a compound's cations, and only one for an H on a non-metal. Bader's charges scatter by about 0.1 e between like atoms.", "kicked_mass_Da": 32.1, "depth_of_the_S_under_the_highest_atom_Å": 0.0, "bonds_to_the_rest_Å": {"S–Cu": [2.32, 2.4, 2.4, 2.4, 2.4]}, "Bader_charges_e": {"the_kicked_S": -0.69, "mean_of_the_atoms_that_hold_it": {"Cu": 0.25}}}, "frozen_removal_energy": {"about": "The energy to take the kicked atoms far away with every atom frozen, theirs and the slab's, as single points on the r²SCAN structure. The slab and the free atoms are each neutral, and each the lowest that a few starting spins led to. The other methods start from r²SCAN's electronic states, and only rVV10 has long-range dispersion. Nothing relaxes, so it's more than a desorption energy.", "eV": {"r²SCAN": 5.0, "r²SCAN+rVV10": 5.21, "PBEsol": 5.44, "RPBE": 4.27}, "the_methods": "agree that it costs energy", "spread_eV": 1.17, "spread_%_of_r²SCAN's": 23.4, "moments_in_r²SCAN_μB": {"free S": 2, "the slab that is left": 0.0}}, "trials_in_r²SCAN": [{"kick_eV": 5.072, "outcome": "S comes clear, but would fall back", "after_fs": 169, "steps_calculated": 50, "highest_rise_Å": 3.05, "kinetic_energy_along_the_normal_eV": 0.02, "binding_that_remains_eV": 0.13, "spare_eV": -0.12, "gained_by_changes_of_spin_state_eV": 0.01, "drift_of_the_total_energy_%_of_the_kick": 0.2}, {"kick_eV": 5.351, "outcome": "S leaves", "after_fs": 110, "steps_calculated": 37, "highest_rise_Å": 3.03, "kinetic_energy_along_the_normal_eV": 0.3, "binding_that_remains_eV": 0.15, "spare_eV": 0.15, "gained_by_changes_of_spin_state_eV": 0.01, "drift_of_the_total_energy_%_of_the_kick": 0.0}, {"kick_eV": 7.299, "outcome": "S leaves", "after_fs": 61, "steps_calculated": 33, "highest_rise_Å": 2.94, "kinetic_energy_along_the_normal_eV": 2.35, "binding_that_remains_eV": 0.17, "spare_eV": 2.18, "gained_by_changes_of_spin_state_eV": 0.02, "drift_of_the_total_energy_%_of_the_kick": 0.0}], "the_slowest_flight_that_left": {"about": "In r²SCAN, after the kick of 5.351 eV. The rise, the kinetic energy and the pull are along the normal, for the centre of mass of the kicked atoms with any ligands that hung on them, less any that have broken away. Their moment is that within the PAW spheres, which hold only part of it.", "columns": ["fs", "rise_Å", "kinetic_energy_eV", "the_cell's_potential_energy_eV", "pull_back_eV_per_Å", "moment_μB"], "rows": [[9.41, 0.52, 4.62, 0.74, 2.44, 0.0], [20.47, 1.05, 3.08, 2.24, 3.09, 0.0], [34.8, 1.58, 1.59, 3.65, 2.13, 0.58], [50.97, 2.02, 0.95, 4.23, 1.16, 0.81], [75.64, 2.52, 0.51, 4.68, 0.58, 0.95], [109.61, 3.03, 0.3, 4.83, 0.19, 1.02]], "hardest_pull_eV_per_Å": 3.09, "at_a_rise_of_Å": 1.05, "as_S_comes_clear": {"angle_from_the_normal_deg": 0, "kinetic_energy_of_its_sideways_motion_eV": 0.0, "kinetic_energy_of_the_slab_eV": 0.22, "largest_move_of_an_atom_of_the_slab_Å": 0.31}}, "least_energy_of_a_particle_that_could_give_the_kick": {"about": "By the kinematics of one elastic head-on collision, from the r²SCAN threshold. They hold only for one direct hit from behind the atom, as by an electron that has crossed a thin foil, and aren't thresholds for a plasma's ions.", "an_ion_eV": {"He": 13.2, "Ne": 5.48, "Ar": 5.26, "Kr": 6.49, "Xe": 8.24}, "an_electron_keV": 71.0}, "tests_of_the_method": {"The frozen removal energy in r²SCAN on a Γ-centred 3×5 mesh": {"eV": 5.0, "difference_eV": 0.0, "difference_%": 0.0}}, "structure": {"about": "In Å, with atoms counted from 0.", "cell": [[10.07, 0.0, 0.0], [0.0, 7.121, 0.0], [0.0, 0.0, 23.9]], "symbols": ["Cu", "Cu", "Cu", "Cu", "Cu", "Cu", "Cu", "Cu", "Cu", "Cu", "Cu", "Cu", "Cu", "Cu", "Cu", "Cu", "Cu", "Cu", "Cu", "Cu", "Cu", "Cu", "Cu", "Cu", "Cu", "Cu", "Cu", "Cu", "Cu", "Cu", "Cu", "Cu", "Cu", "Cu", "Cu", "Cu", "Cu", "Cu", "Cu", "Cu", "Cu", "Cu", "Cu", "Cu", "Cu", "Cu", "Cu", "Cu", "Cu", "Cu", "Cu", "Cu", "Cu", "Cu", "Cu", "Cu", "Cu", "Cu", "Cu", "Cu", "Cu", "Cu", "Cu", "Cu", "S", "S", "S", "S"], "positions": [[1.259, 1.78, 2.0], [1.259, 5.34, 2.0], [3.776, 1.78, 2.0], [3.776, 5.34, 2.0], [6.294, 1.78, 2.0], [6.294, 5.34, 2.0], [8.811, 1.78, 2.0], [8.811, 5.34, 2.0], [2.518, 3.56, 3.259], [2.518, 0.0, 3.259], [5.035, 3.56, 3.259], [5.035, 0.0, 3.259], [7.552, 3.56, 3.259], [7.552, 0.0, 3.259], [0.0, 3.56, 3.259], [0.0, 0.0, 3.259], [3.776, 5.34, 4.518], [3.776, 1.78, 4.518], [6.294, 5.34, 4.518], [6.294, 1.78, 4.518], [8.811, 5.34, 4.518], [8.811, 1.78, 4.518], [1.259, 5.34, 4.518], [1.259, 1.78, 4.518], [5.035, 0.0, 5.792], [5.035, 3.56, 5.792], [7.552, 0.0, 5.792], [7.552, 3.56, 5.792], [0.0, 0.0, 5.792], [0.0, 3.56, 5.792], [2.517, 0.0, 5.792], [2.517, 3.56, 5.792], [6.293, 1.78, 7.064], [6.293, 5.34, 7.095], [8.811, 1.78, 7.095], [8.811, 5.34, 7.064], [1.258, 1.78, 7.064], [1.258, 5.34, 7.095], [3.776, 1.78, 7.095], [3.776, 5.34, 7.064], [7.552, 3.56, 8.364], [7.552, 0.0, 8.364], [-0.001, 3.56, 8.364], [-0.001, 0.0, 8.364], [2.517, 3.56, 8.364], [2.517, 0.0, 8.364], [5.034, 3.56, 8.364], [5.034, 0.0, 8.364], [8.81, 5.34, 9.59], [8.811, 1.78, 9.652], [1.258, 5.34, 9.652], [1.258, 1.78, 9.59], [3.775, 5.34, 9.59], [3.776, 1.78, 9.652], [6.293, 5.34, 9.652], [6.293, 1.78, 9.59], [-0.001, 0.0, 10.97], [-0.001, 3.56, 10.97], [2.517, 0.0, 10.969], [2.517, 3.56, 10.97], [5.034, 0.0, 10.97], [5.034, 3.56, 10.97], [7.552, 0.0, 10.969], [7.551, 3.561, 10.97], [11.325, 5.34, 11.976], [6.29, 5.345, 11.976], [3.776, 1.78, 11.975], [8.809, 1.78, 11.975]], "held_atoms": [0, 1, 2, 3, 4, 5, 6, 7, 8, 9, 10, 11, 12, 13, 14, 15, 16, 17, 18, 19, 20, 21, 22, 23], "kicked_atoms": [64], "direction_of_the_kick": [0, 0, 1], "moves_of_over_0.2_Å_by_the_end_of_the_trial_at_5.351_eV": {"Cu 50": [0.0, 0.0, 0.31], "S 64": [-0.01, 0.0, 3.03]}}, "run_times": ["r²SCAN relaxation in VASP (68 atoms): 1,811 s on 32 vCPUs (Intel Xeon).", "single point in VASP (r²SCAN), 7 runs (67 to 68 atoms): 288 to 1,380 s each on 32 vCPUs (AMD EPYC, Intel Xeon).", "single points of a free atom or molecule in VASP, in several spin states (r²SCAN) (1 atoms): 117 s on 16 vCPUs (AMD EPYC).", "a leg of a r²SCAN trajectory in VASP, 8 runs (68 atoms): 1,308 to 5,892 s each on 32 vCPUs (AMD EPYC, Intel Xeon).", "single points in VASP (r²SCAN, r²SCAN+rVV10, PBEsol, RPBE), 2 runs (67 to 68 atoms): 319 to 611 s each on 32 vCPUs (AMD EPYC).", "single points of a free atom or molecule in VASP, in several spin states (r²SCAN, r²SCAN+rVV10, PBEsol, RPBE) (1 atoms): 101 s on 16 vCPUs (AMD EPYC).", "r²SCAN single point in VASP, with Bader's charges by critic2 (68 atoms): 345 s on 32 vCPUs (Intel Xeon)."]}